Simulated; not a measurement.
{"material": "amorphous Al₇₆Hf₂₄ oxide", "nominal_atomic_percent": {"Al": 29.01, "Hf": 9.16, "O": 61.83}, "how_its_cells_were_made": "The learned potential PET-MAD-S 1.6 cooled 6 melts of about 99 atoms (starting temperature 3800 to 4300 K) at 84 to 94 K/ps, with its pressure corrected to DFT's, to 45% of their starting temperature, and then to 300 K in a few ps. VASP, in r²SCAN+rVV10 without spin, then relaxed each glass's atoms and volume at 0 K. Springs kept the hot anions from pairing. So fast a quench leaves more disorder than a real glass has, and the composition may really crystallise or unmix.", "cell": "Number 4 of 6. One cell's values scatter about the glass's.", "atoms_in_the_cell": {"Al": 28, "Hf": 9, "O": 60}, "structure": {"method": "A learned potential's quench, last relaxed in r²SCAN+rVV10 by our DFT code.", "cubic_cell_side_angstrom": 10.281, "positions_angstrom": {"Al": [[2.95, 1.18, 4.48], [0.17, 0.32, 9.59], [1.47, 4.22, 0.63], [7.99, 9.79, 7.08], [8.78, 7.0, 7.58], [4.2, 9.11, 2.67], [8.29, 2.78, 0.09], [9.71, 4.83, 8.67], [5.68, 2.98, 0.76], [4.41, 5.87, 6.68], [7.69, 3.34, 3.17], [5.6, 0.84, 6.48], [3.94, 4.97, 9.35], [1.09, 5.86, 3.27], [5.9, 0.2, 0.55], [8.35, 8.27, 10.01], [6.87, 4.42, 8.17], [5.18, 8.24, 5.77], [7.25, 8.12, 2.09], [1.69, 7.27, 7.77], [1.96, 1.18, 1.78], [0.72, 3.07, 3.48], [6.51, 6.02, 4.14], [4.3, 8.13, 8.99], [5.82, 1.31, 3.4], [9.37, 5.56, 1.56], [8.64, 2.19, 7.4], [2.18, 8.58, 5.0]], "Hf": [[4.02, 4.1, 3.62], [0.71, 0.49, 6.55], [8.83, 0.67, 2.16], [1.45, 8.11, 0.56], [2.06, 3.92, 6.56], [3.25, 1.64, 9.1], [9.32, 7.85, 4.38], [9.2, 4.48, 5.42], [4.24, 6.34, 1.48]], "O": [[6.73, 3.43, 9.62], [5.59, 6.54, 5.51], [1.07, 4.45, 4.76], [7.91, 8.37, 8.25], [4.6, 4.35, 0.66], [0.41, 1.41, 2.72], [8.17, 6.95, 0.98], [5.58, 2.92, 2.7], [5.47, 7.85, 2.04], [4.68, 1.59, 0.27], [9.3, 3.21, 3.9], [4.44, 7.73, 7.27], [4.82, 1.3, 4.87], [9.36, 0.4, 8.04], [2.67, 5.88, 7.22], [3.03, 8.08, 1.78], [6.32, 9.49, 6.1], [5.2, 4.94, 7.94], [3.93, 8.62, 4.52], [2.88, 5.56, 2.95], [7.43, 9.4, 0.74], [7.09, 1.63, 0.95], [3.89, 4.44, 5.55], [4.71, 6.64, 9.79], [0.76, 4.32, 2.24], [2.5, 8.05, 9.13], [1.56, 10.2, 0.61], [2.55, 2.65, 3.45], [5.62, 10.22, 2.38], [0.09, 6.76, 8.3], [8.77, 6.53, 5.91], [7.36, 7.48, 3.75], [9.23, 9.3, 5.84], [8.93, 9.1, 2.8], [9.15, 3.09, 8.85], [7.56, 1.52, 3.53], [10.19, 4.85, 0.04], [2.07, 2.54, 0.58], [7.21, 1.17, 7.14], [1.1, 7.41, 4.28], [7.28, 4.51, 4.41], [0.52, 6.8, 1.72], [8.1, 5.66, 8.5], [5.38, 5.46, 2.94], [0.23, 4.48, 7.15], [8.23, 3.95, 1.57], [2.51, 5.55, 0.11], [3.19, 0.36, 2.81], [1.66, 10.23, 4.78], [9.47, 5.87, 3.52], [9.47, 1.36, 0.38], [9.97, 8.9, 10.03], [4.37, 1.08, 7.63], [1.63, 8.61, 6.67], [9.89, 2.09, 6.16], [5.01, 9.49, 9.73], [2.26, 1.98, 6.02], [7.78, 3.71, 6.8], [2.99, 3.55, 8.48], [1.5, 0.79, 8.44]]}}, "density": {"method": "The volume that VASP's r²SCAN+rVV10 gave after the learned potential's quench.", "known_error": "It was 4% from the measured density (root mean square) in 45 oxide glasses and dense films.", "g_per_cm3": 5.08}, "thermal_conductivity": {"method": "Calculated by the harmonic theory of Allen and Feldman, in r²SCAN+rVV10 without spin, by our plane-wave PAW DFT code. That relaxed the cell's atoms again at its volume, to 0.003 eV/Å, and found its force constants by perturbation theory, at 500 eV and Γ. They were interpolated to 4×4×4 wavevectors, with the long-ranged forces of the Born charges. A mode's diffusivity sums its couplings to the others by the heat flux, and we gave that sum's delta function a Gaussian's standard deviation of 1.5 meV, which is four spacings of the lower half of the modes. The modes have Bose–Einstein statistics, and the structure is frozen at every temperature. Anharmonicity, the long free paths of sound waves, any electrons' heat and a film's interfaces are left out.", "known_error": "It usually reads low, and it failed its check on films. For about 55 bulk oxide glasses at room temperature, it gave a median 0.8 of the measured value, and 0.65 to 1.1 for eight in ten. About a quarter of those were measured as diffusivities, which we multiplied by our own heat capacities. For 19 oxide and nitride films the median was 0.8 too, but that range was 0.5 to 1.6, and it predicted the changes between one laboratory's films no better than assuming none. In–Zn and In–Ga–Zn oxides read 0.45 to 0.75, and no oxide of Hf or Zr could be checked. Other temperatures are nearly unchecked, and the cold values can be much lower still, as Si₃N₄'s was at 100 K.", "at_300_k_w_per_m_k": 1.08, "along_x_y_and_z_at_300_k_w_per_m_k": [1.06, 1.08, 1.09], "by_temperature_w_per_m_k": {"100 K": 0.399, "150 K": 0.637, "200 K": 0.827, "250 K": 0.97, "300 K": 1.08, "400 K": 1.21, "500 K": 1.29, "600 K": 1.34}}, "dielectric_response": {"method": "Perturbation theory in r²SCAN+rVV10 by our DFT code, on a shifted 2×2×2 mesh, with the ions' part from the harmonic modes at Γ. One soft mode can dominate that part in a cell.", "known_error": "These weren't themselves checked against measurements. In 356 oxide cells both constants were a median 2% above those of a method in VASP, whose static constant erred by about 25% against measured oxides. That one was 1.6 to 1.8 times too high for five of nine films with much La or Zr, and only 0.4 to 0.6 of the four highest measured constants, those of Nb₂O₅, SrTa₂O₆, LaLuO₃ and a bismuth borate.", "electronic_dielectric_constant": 3.23, "static_dielectric_constant": 10.7, "mean_born_charges_e": {"Al": 2.86, "Hf": 4.58, "O": -2.02}}, "run_times": ["r²SCAN+rVV10 relaxation, perturbation theory with a field and Allen–Feldman sums in our DFT code (97 atoms): 455 s on 16 vCPUs (AMD EPYC)."]}